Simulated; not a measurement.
{"material": "amorphous SiO₂/largely crystalline HfO₂ with an oxide layer of 75% Nb and 25% Ga", "family": "dipole layers between amorphous silica and largely crystalline hafnia", "design": {"dopant": "Ga", "codopant": "Nb", "share": 75}, "added_cations_1e14_per_cm2": {"Ga": 1.81, "Nb": 5.44}, "method": "Learned potentials made this structure. NEP89 quenched the two films, and PET-MAD relaxed them, and then, with every mass set to 25 u, melted the middle of the stack at 5000 K, held it at 3200 K for 4.5 ps, cooled it to 1400 K in 9 ps and then to 100 K, and relaxed it. r²SCAN at 500 eV (PAW, Γ point, dipole correction) then relaxed it for up to 12 steps, towards 0.12 eV/Å. Atoms tagged 0 stayed where the potentials put them, and those tagged 2 moved as one body. The undoped stacks' and crystalline oxides' values were calculated beforehand in the DFT code, with the same PAW files. A threshold shift is the vacuum step of a blank, which is the same stack with a layer of HfO₂, less this stack's.", "check_against_measurements": "This method missed its check: for six elements, differences between mean shifts were 0.32 V off, where 0.25 was allowed and predicting no change gives 0.44. That supports a large change's direction, and not its size. The other quantities are unchecked. No measured shift was compared for Ga. No measured shift was compared for Nb.", "limits": "There is no silicon channel, gate metal or fixed charge, and the layer was put at the interface by hand. The potentials have no explicit long-range electrostatics. PET-MAD's energies favour large dipoles more than r²SCAN's do, so it probably exaggerates differences between layers. The slab's free faces can set its gap. The melt's height is fixed by an assumed volume for each oxide, which the added thickness mostly repeats.", "note": "This is one small glass. Its step scatters from glass to glass by 0.6 to 1.2 V, depending on the layer, so only the mean of many is a prediction. A state's shares are as the DFT code divides it among the atoms, and another division would give other shares.", "zero_of_the_shifts": "The blank only adds HfO₂ to HfO₂, which should shift nothing, yet its vacuum step lies 0.26 ± 0.05 V from that of the stack with no layer, for an unknown cause. So the zero of these shifts is unsure by about that much, and those from the blank were mostly more negative than the measured ones. This layer's mean shift is negative from the blank and positive from the stack with no layer, so the calculation doesn't show which way it moves a threshold.", "threshold_shift_of_all_cells_V": {"mean": -0.053, "standard_error": 0.064, "cells": 125, "mean_from_the_stack_with_no_layer": 0.201}, "r2SCAN": {"vacuum_step_hafnia_less_silica_eV": -0.9, "slab_gap_eV": 3.527, "highest_filled_state_shares": {"Si": 0.0, "O": 0.95, "Hf": 0.05, "Nb": 0.0, "Ga": 0.0}, "lowest_empty_state_shares": {"Si": 0.0, "O": 0.32, "Hf": 0.03, "Nb": 0.65, "Ga": 0.0}, "threshold_shift_V": -0.366, "largest_force_left_eV_per_angstrom": 0.07, "dopants": {"Ga": {"effective_coordination_number": 3.96, "oxygen_bond_angstrom": 1.847, "share_of_its_oxygens_on_Si": 0.29, "share_of_its_oxygens_on_Hf": 0.29}, "Nb": {"effective_coordination_number": 4.52, "oxygen_bond_angstrom": 1.893, "share_of_its_oxygens_on_Si": 0.35, "share_of_its_oxygens_on_Hf": 0.35}}, "Si_O_Si_bridges": 43, "oxygens_on_one_Si": 10, "O_O_bonds": 0}, "structure_from_the_learned_potentials": {"cell_angstrom": [10.5, 10.5, 29.0], "elements": "Si O Si O O O O O O Si O O Si O O O Si O O O Si O O O Si O O O O O Si O Si Si Si Si Si Si O O O O O Si Si O O O Si O O Si O Si Si O O Si O Si O O O O Si O O O O O Si O O O O Hf O O O O Hf O O Hf O Hf Hf O O O O O Hf O Hf O Hf O Hf Hf Hf O Hf O Hf O Hf O Hf O O Hf O O Hf O Hf O O O O O O Hf Hf Hf Hf O O O O Hf O O O O O O O O O Hf O O O Nb Nb O O O O O O O Nb O O Nb O O Nb O Ga O Ga O Nb O O O", "tags": "11010110011110111000000011111010111100011100100100101001100110111001000112222112122212121111211211121212221122211211221112111221122222221111221211111111111111111111111111", "positions_angstrom": [[10.175, 3.217, 13.519], [0.263, 0.923, 10.664], [9.562, 9.841, 6.3], [0.08, 8.248, 11.006], [8.583, 8.67, 5.691], [9.931, 3.095, 11.906], [4.053, 10.449, 12.592], [3.155, 3.699, 7.855], [9.185, 4.072, 5.595], [3.475, 6.064, 11.21], [2.593, 1.882, 11.72], [2.788, 4.561, 15.304], [6.623, 8.226, 9.431], [2.905, 9.26, 7.587], [2.542, 8.579, 10.274], [5.898, 3.296, 9.836], [3.385, 9.431, 9.163], [1.441, 1.63, 7.29], [7.373, 2.01, 5.774], [2.531, 6.176, 7.304], [7.741, 3.559, 6.226], [5.068, 5.57, 7.584], [2.299, 7.861, 5.364], [6.284, 1.317, 8.046], [3.884, 1.58, 12.638], [1.507, 2.82, 9.592], [6.337, 6.85, 10.309], [4.165, 4.656, 11.675], [7.531, 0.093, 14.6], [8.574, 0.166, 7.316], [7.919, 10.233, 13.071], [7.752, 3.458, 7.881], [1.605, 8.073, 11.553], [7.045, 2.498, 8.984], [5.49, 3.746, 11.358], [9.405, 1.751, 11.126], [7.122, 0.737, 6.789], [2.515, 6.272, 5.687], [0.587, 4.054, 7.31], [1.851, 8.819, 13.0], [8.622, 0.912, 12.256], [3.513, 5.856, 9.616], [2.121, 0.061, 5.386], [1.067, 1.28, 5.721], [7.032, 6.276, 11.702], [4.037, 5.784, 5.21], [10.129, 0.573, 5.387], [2.875, 0.456, 9.579], [3.575, 5.255, 8.139], [0.416, 9.106, 6.811], [6.732, 4.684, 11.888], [7.108, 8.424, 6.39], [0.95, 2.353, 13.989], [5.492, 5.781, 6.024], [1.964, 9.177, 6.261], [7.95, 8.816, 10.272], [6.509, 7.135, 13.017], [1.657, 3.068, 8.026], [7.347, 8.009, 7.95], [1.812, 1.43, 10.385], [5.078, 9.011, 9.333], [6.373, 9.893, 6.231], [4.253, 7.357, 11.888], [1.958, 6.453, 11.654], [9.019, 8.177, 11.38], [0.985, 2.749, 5.012], [1.237, 5.369, 5.139], [8.286, 2.037, 9.963], [6.233, 7.219, 5.758], [6.572, 4.59, 5.698], [0.334, 4.105, 5.709], [8.851, 8.92, 12.833], [5.821, 6.986, 18.356], [2.313, 8.134, 22.167], [0.55, 3.2, 23.982], [4.062, 7.02, 22.454], [5.808, 5.614, 21.968], [0.427, 9.347, 19.958], [4.029, 1.414, 20.369], [7.566, 0.394, 23.919], [5.799, 0.236, 19.809], [4.058, 3.204, 23.981], [0.557, 0.391, 23.925], [4.056, 1.769, 22.456], [5.329, 8.853, 14.567], [0.562, 7.017, 22.461], [9.144, 5.547, 19.889], [7.554, 3.203, 23.978], [7.363, 4.345, 19.911], [2.013, 0.299, 15.432], [9.033, 6.732, 18.292], [4.134, 4.289, 20.171], [9.304, 4.353, 23.556], [0.72, 6.091, 17.163], [5.71, 5.56, 19.816], [2.3, 0.357, 21.971], [9.279, 0.055, 19.823], [0.538, 8.702, 16.299], [7.72, 2.764, 18.748], [2.304, 4.352, 23.556], [2.255, 10.3, 19.866], [5.806, 2.885, 22.161], [0.263, 7.957, 18.217], [4.055, 5.644, 23.922], [0.552, 1.767, 22.454], [4.068, 8.452, 23.982], [7.518, 8.106, 18.371], [3.409, 6.008, 17.838], [5.807, 4.354, 23.55], [7.562, 8.453, 23.98], [5.813, 8.137, 22.159], [4.104, 8.066, 17.998], [9.21, 9.265, 18.161], [9.305, 5.613, 21.975], [2.504, 5.618, 19.73], [0.88, 3.046, 16.53], [9.315, 9.605, 23.551], [9.316, 8.135, 22.167], [5.678, 3.678, 15.236], [2.271, 1.16, 18.408], [7.405, 9.5, 19.886], [0.567, 8.45, 23.988], [7.506, 6.844, 20.322], [3.92, 2.739, 18.827], [0.572, 2.482, 18.484], [7.557, 1.769, 22.45], [5.815, 9.602, 23.551], [9.691, 3.813, 19.133], [4.212, 9.516, 19.524], [5.81, 0.36, 21.968], [7.553, 5.646, 23.928], [7.562, 7.02, 22.455], [4.059, 0.394, 23.924], [2.303, 2.881, 22.17], [9.311, 0.36, 21.964], [2.298, 5.609, 21.972], [2.222, 8.407, 18.66], [7.498, 8.013, 16.126], [4.05, 6.854, 20.318], [5.94, 9.556, 17.552], [0.556, 5.642, 23.932], [2.314, 9.602, 23.556], [7.639, 1.491, 20.369], [9.304, 2.887, 22.162], [0.52, 1.404, 20.312], [2.238, 2.12, 15.443], [4.439, 4.745, 16.42], [5.385, 4.279, 18.017], [8.742, 2.736, 14.167], [1.57, 6.896, 14.691], [5.176, 6.244, 15.655], [5.859, 1.795, 18.534], [10.419, 4.698, 14.162], [9.254, 1.42, 18.312], [5.057, 8.862, 12.77], [2.023, 3.78, 19.056], [3.61, 2.792, 16.791], [1.1, 5.359, 15.53], [8.022, 3.528, 16.909], [7.874, 5.489, 14.816], [1.875, 8.828, 15.086], [3.642, 2.074, 14.134], [6.603, 9.607, 15.82], [3.336, 8.506, 16.151], [6.723, 6.907, 14.888], [5.24, 2.339, 12.123], [7.531, 3.756, 15.188], [8.609, 6.602, 11.559], [0.577, 6.466, 20.085], [6.543, 9.827, 12.241]]}, "structure_after_r2SCAN": {"cell_angstrom": [10.5, 10.5, 29.0], "elements": "Si O Si O O O O O O Si O O Si O O O Si O O O Si O O O Si O O O O O Si O Si Si Si Si Si Si O O O O O Si Si O O O Si O O Si O Si Si O O Si O Si O O O O Si O O O O O Si O O O O Hf O O O O Hf O O Hf O Hf Hf O O O O O Hf O Hf O Hf O Hf Hf Hf O Hf O Hf O Hf O Hf O O Hf O O Hf O Hf O O O O O O Hf Hf Hf Hf O O O O Hf O O O O O O O O O Hf O O O Nb Nb O O O O O O O Nb O O Nb O O Nb O Ga O Ga O Nb O O O", "tags": "11010110011110111000000011111010111100011100100100101001100110111001000112222112122212121111211211121212221122211211221112111221122222221111221211111111111111111111111111", "positions_angstrom": [[9.933, 2.91, 13.288], [0.225, 0.751, 10.426], [9.562, 9.841, 6.3], [-0.01, 8.069, 10.848], [8.583, 8.67, 5.691], [9.793, 2.872, 11.676], [3.976, 10.251, 12.236], [3.155, 3.699, 7.855], [9.185, 4.072, 5.595], [3.366, 5.894, 11.196], [2.477, 1.776, 11.648], [2.496, 4.11, 14.989], [6.575, 8.138, 9.412], [2.905, 9.26, 7.587], [2.489, 8.473, 10.195], [5.85, 3.242, 9.8], [3.369, 9.367, 9.155], [1.441, 1.63, 7.29], [7.373, 2.01, 5.774], [2.531, 6.176, 7.304], [7.741, 3.559, 6.226], [5.068, 5.57, 7.584], [2.299, 7.861, 5.364], [6.284, 1.317, 8.046], [3.777, 1.351, 12.487], [1.484, 2.782, 9.577], [6.255, 6.741, 10.24], [4.003, 4.456, 11.62], [7.54, -0.203, 14.552], [8.574, 0.166, 7.316], [7.915, 9.968, 13.011], [7.752, 3.458, 7.881], [1.509, 7.897, 11.397], [7.016, 2.477, 8.957], [5.363, 3.604, 11.316], [9.344, 1.481, 10.957], [7.122, 0.737, 6.789], [2.515, 6.272, 5.687], [0.587, 4.054, 7.31], [1.726, 8.595, 12.857], [8.682, 0.547, 12.093], [3.542, 5.82, 9.609], [2.121, 0.061, 5.386], [1.067, 1.28, 5.721], [6.933, 6.131, 11.623], [4.037, 5.784, 5.21], [10.129, 0.573, 5.387], [2.876, 0.393, 9.543], [3.575, 5.255, 8.139], [0.416, 9.106, 6.811], [6.577, 4.559, 11.873], [7.108, 8.424, 6.39], [0.701, 2.016, 13.719], [5.492, 5.781, 6.024], [1.964, 9.177, 6.261], [7.89, 8.678, 10.275], [6.415, 6.996, 12.926], [1.657, 3.068, 8.026], [7.347, 8.009, 7.95], [1.756, 1.338, 10.284], [5.049, 8.937, 9.334], [6.373, 9.893, 6.231], [4.12, 7.143, 11.922], [1.82, 6.273, 11.491], [8.962, 7.964, 11.315], [0.985, 2.749, 5.012], [1.237, 5.369, 5.139], [8.191, 1.835, 9.871], [6.233, 7.219, 5.758], [6.572, 4.59, 5.698], [0.334, 4.105, 5.709], [8.823, 8.628, 12.804], [5.474, 6.482, 18.025], [1.93, 7.538, 21.821], [0.167, 2.604, 23.636], [3.679, 6.424, 22.107], [5.425, 5.018, 21.622], [0.072, 8.828, 19.628], [3.65, 0.84, 20.019], [7.183, -0.202, 23.572], [5.461, -0.312, 19.431], [3.675, 2.608, 23.634], [0.174, -0.204, 23.578], [3.673, 1.173, 22.109], [5.104, 8.797, 14.459], [0.179, 6.421, 22.114], [8.78, 4.992, 19.554], [7.171, 2.607, 23.632], [7.003, 3.802, 19.585], [1.64, -0.092, 15.204], [8.679, 6.213, 17.986], [3.766, 3.757, 19.83], [8.922, 3.757, 23.209], [0.421, 5.619, 16.92], [5.352, 5.02, 19.472], [1.918, -0.239, 21.624], [8.914, -0.467, 19.495], [0.241, 8.266, 16.082], [7.344, 2.239, 18.412], [1.921, 3.756, 23.209], [1.908, 9.764, 19.529], [5.423, 2.289, 21.814], [-0.109, 7.454, 17.935], [3.672, 5.048, 23.575], [0.169, 1.171, 22.107], [3.686, 7.856, 23.636], [7.171, 7.594, 18.155], [3.065, 5.46, 17.491], [5.424, 3.758, 23.203], [7.179, 7.857, 23.634], [5.43, 7.541, 21.812], [3.733, 7.504, 17.748], [8.829, 8.76, 17.868], [8.922, 5.017, 21.628], [2.103, 5.077, 19.396], [0.568, 2.619, 16.255], [8.932, 9.009, 23.205], [8.933, 7.539, 21.82], [5.404, 3.29, 14.913], [1.913, 0.639, 18.064], [7.072, 8.948, 19.686], [0.184, 7.854, 23.641], [7.124, 6.278, 19.986], [3.551, 2.219, 18.528], [0.197, 1.946, 18.158], [7.174, 1.173, 22.103], [5.432, 9.006, 23.204], [9.326, 3.271, 18.813], [3.855, 8.969, 19.206], [5.427, -0.236, 21.622], [7.17, 5.05, 23.581], [7.179, 6.424, 22.108], [3.676, -0.202, 23.577], [1.92, 2.285, 21.824], [8.928, -0.236, 21.617], [1.916, 5.013, 21.626], [1.862, 7.803, 18.407], [7.202, 7.633, 15.934], [3.68, 6.3, 19.952], [5.756, 9.189, 17.408], [0.173, 5.046, 23.586], [1.931, 9.007, 23.209], [7.262, 0.945, 20.011], [8.921, 2.291, 21.815], [0.152, 0.863, 19.97], [1.928, 1.72, 15.186], [4.147, 4.3, 16.106], [5.097, 3.799, 17.688], [8.482, 2.401, 13.842], [1.291, 6.535, 14.445], [4.85, 5.853, 15.358], [5.479, 1.312, 18.214], [10.118, 4.375, 13.947], [8.882, 0.894, 17.965], [4.957, 8.71, 12.668], [1.633, 3.243, 18.773], [3.287, 2.386, 16.515], [0.85, 4.986, 15.265], [7.711, 3.021, 16.595], [7.61, 5.13, 14.674], [1.598, 8.464, 14.89], [3.463, 1.608, 14.02], [6.488, 9.316, 15.695], [3.067, 8.118, 15.926], [6.441, 6.523, 14.737], [5.125, 2.182, 12.053], [7.259, 3.376, 14.895], [8.52, 6.394, 11.457], [0.196, 5.919, 19.794], [6.499, 9.651, 12.233]]}, "run_times": ["melt and quench of 2 cells with the learned potential PET-MAD, 64 runs (170 atoms): 2,083 to 6,668 s each on 4 vCPUs (AMD EPYC, Intel Xeon).", "r²SCAN relaxation, 128 runs (170 atoms): 102 to 1,479 s each on 16 vCPUs (AMD EPYC, Intel Xeon).", "HSE06 single point, 4 runs (170 atoms): 487 to 857 s each on 16 vCPUs (AMD EPYC, Intel Xeon)."]}